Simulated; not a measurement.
{"formula": "C10H8Br2CdN2", "space_group": "Pban", "property": "orbital make-up of the electronic states", "method": {"name": "r²SCAN+rVV10, with Löwdin's projections of the states", "program": "our DFT code", "known_error": "In our tests on 61 crystals, our DFT code and VASP agreed within 0.05 eV on a centre and 1 point on a share nine times in ten, but another choice of orbitals often changes a share by 10 to 60% of itself, and typically moves a centre by 0.1 eV, or by 0.3 for an early metal's d and 0.7 for a metal's p."}, "notes": ["Our DFT code projects the states on free atoms' orbitals, made orthogonal by Löwdin's method, and our own script averages over energy, so counts and shares are approximate.", "A shell's centre is the mean energy of the middle 80% of its filled states, over all its element's atoms, and its marks are the means around their 10% and 90% points. Its count includes its share of the bonds, so a formally empty shell has one too.", "In our tests against measurement (in arXiv:1505.05245 and arXiv:2007.11150), r²SCAN put the d states of Zn and Cd 1.6 to 3.2 eV too high.", "Energies are from the valence-band top, and states are counted down to −12 eV, or −17 for Cd 4d. A shell may have gaps between its marks, so its centre is a mean and needn't be a level. Weight in a distant band can pull a mark far out, and the centre too.", "The shares of the highest filled and the lowest empty state are means over any states that are degenerate with them. Those within 0.3 eV can differ, since a flatter band nearby can outweigh that state.", "The rest of the states lies in shells that aren't named, such as most elements' outer s, or in no orbital, as between the atoms. Most metals' empty p shells aren't projected on, so their neighbours' counts and shares take in part of that weight.", "These states are calculated without spin–orbit coupling, which would split Br 4p.", "The remaining notes are on the crystal's structure and ground state.", "The gap in r²SCAN+rVV10 is typically 20 to 30% too narrow, by our tests."], "caution": "Some of these results are doubtful; see the notes after them.", "structure": {"origin_choice": 2, "cell": {"a": 11.761, "b": 12.486, "c": 3.859}, "sites": [["N", "4g", 0.0502, 0.25, 0], ["H", "8m", 0.0421, 0.0906, 0.1342], ["H", "8m", 0.1682, 0.5829, 0.1413], ["Cd", "2a", 0.25, 0.25, 0], ["C", "4g", 0.6874, 0.25, 0], ["C", "8m", 0.0083, 0.6608, 0.0724], ["C", "8m", 0.1258, 0.6571, 0.0747], ["Br", "4j", 0.25, 0.09, 0.5]], "relaxed_in": "r²SCAN+rVV10", "starting_structure": "a measured one from the Crystallography Open Database"}, "values": {"filled_shells": {"N 2p": {"electrons_per_atom": 3.6, "centre_eV": -4.41, "lower_mark_eV": -9.8, "upper_mark_eV": -1.1}, "H 1s": {"electrons_per_atom": 0.7, "centre_eV": -5.98, "lower_mark_eV": -10.1, "upper_mark_eV": -3.2}, "Cd 4d": {"electrons_per_atom": 10.0, "centre_eV": -6.76, "lower_mark_eV": -7.2, "upper_mark_eV": -6.1}, "C 2p": {"electrons_per_atom": 2.8, "centre_eV": -5.08, "lower_mark_eV": -10.1, "upper_mark_eV": -1.3}, "Br 4p": {"electrons_per_atom": 5.7, "centre_eV": -1.12, "lower_mark_eV": -2.8, "upper_mark_eV": -0.5}}, "shares_within_0.3_eV_of_the_valence_band_top_percent": {"Br 4p": 92, "Cd 4d": 4, "C 2p": 2, "N 2p": 1, "the rest": 1}, "shares_within_0.3_eV_of_the_conduction_band_bottom_percent": {"C 2p": 68, "N 2p": 27, "the rest": 4}, "shares_of_the_highest_filled_state_percent": {"Br 4p": 93, "Cd 4d": 4, "C 2p": 2}, "shares_of_the_lowest_empty_state_percent": {"C 2p": 68, "N 2p": 27, "the rest": 4}}, "ground_state": {"method": "r²SCAN+rVV10", "program": "our DFT code", "energy_above_hull_meV_per_atom": 190, "magnetic_order": "none"}, "notes_on_the_results": {"notes": ["What a shell has below the lowest energy that is counted, as in the 2s bands of N, O and F, is left out, so its count can be short. That limit may run through a band here, so the marks and centres of H 1s and C 2p may depend on it."]}, "run_times": {"this_property": ["Our DFT code, r²SCAN+rVV10 single point with density of states (46 atoms, 63 k-points, 350-point k-mesh for the density of states): 61 s on 16 vCPUs (AMD EPYC)."]}}